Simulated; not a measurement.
{"property": "XPS core-level shifts at a defect", "host": "monoclinic ZrO₂", "formula": "ZrO2", "space_group": "P2_1/c", "defect": "Nb on a site of Zr next to an interstitial F", "symbol": "Nb_Zr–F_i(0)", "charge": 0, "series": ["Core-level shifts of F in monoclinic ZrO₂", "Core-level shifts of Nb in monoclinic ZrO₂", "Core-level shifts of the host's atoms around a guest on a site of Zr next to an interstitial F in monoclinic ZrO₂"], "method": "Every value is calculated by DFT, and not measured, in the plane-wave PAW program VASP 6.6.1. The cell has 144 sites, on a lattice from r²SCAN in our DFT code, with one mean-value k-point, a cutoff of 410 eV and the PAW files F, Nb_sv, O and Zr_sv. The start is the lowest state of this charge in an earlier search of many sites, shapes and spins, in r²SCAN and HSE06. Its relaxation is in the meta-GGA r²SCAN, as a closed shell. That state's bonds, charges and core levels are used to choose at most three atoms, within 5.5 Å of the defect. On that structure, r²SCAN, the screened hybrid HSE06 and the GGA PBEsol give each one's binding energy as the difference of two total energies (ΔSCF), without and with a whole core hole. Its electron leaves the cell, the valence electrons relax, and the atoms and the other core electrons are held. The hole has no spin, and there is no spin–orbit coupling. Such an energy holds a constant of the PAW file, so only its shift is given, from a reference in the same supercell. Our own code aligns each cell with the perfect one by its far atoms' core levels, and takes out the potential of a charged defect's images, as Kumagai and Oba's point charges (Phys. Rev. B 89, 195205) in the crystal's calculated static permittivity. Bader charges are from critic2, with the smooth valence density summed in the whole density's basins, so they can differ from all-electron ones. The warm-ups start from neutral atoms' density, which in a charged cell draws a harmless warning from VASP's mixer (BRMIX).", "definitions": "A positive shift is to a higher binding energy. It's that between two peaks of one sample, with one Fermi level, in the limit of few defects. A defect that moves the Fermi level also moves all the peaks together, which isn't counted. A charged defect's own potential is counted, with no screening by free carriers or by a nearby defect of the other sign. The initial-state part is from the Kohn–Sham core level in the ground state, and the screening part is the rest, which is negative where the electrons screen the hole better than at the reference. The final state is the one that an SCF with a closed shell reached, and there are no satellites, widths or intensities. Few atoms lie beside a dilute defect, so a shift doesn't show that its peak could be seen. A small v is a vacancy.", "lab_check": "This method missed its lab check, whose mark was a mean miss of 25%. On 36 shifts of a host's atom with one or two known bonds changed, r²SCAN's mean miss was 0.63 eV, or 56% of the measured shifts' mean size (59% in HSE06 and 52% in PBEsol). Of the 34 that were measured at 0.3 eV or more, it gave 33 the right sign and 1 almost no shift, but it gave the smaller shift of Si–H in silicon the wrong sign. All are lines of O, C, Si, Ge or As, so no metal's line was checked, and none was measured at a lone defect in a bulk crystal. They are of the same bond at a surface, at an interface or in a film, where its strain, screening and charge differ. Our shift was too large in 13 of the 14 where our defect was charged (mostly O–H), and too small in 15 of the 22 where it was neutral. On 6 shifts between two forms of a guest, mostly in heavily doped or implanted samples, r²SCAN's mean miss was 2.55 eV (89%), with every sign right. Most of that miss is from two shifts in SiO₂ between forms of opposite charge, which it made about 2.5 times too large.", "known_error": "In our tests in r²SCAN, a cell about twice as large moved 35 shifts at 16 charged defects by a mean 0.02 eV (1.5% of their mean size) and at most 0.08, and 12 shifts at 6 neutral ones by a mean 0.04 eV (6%) and at most 0.15, at a deep defect in silicon. A cutoff of 600 eV with harder PAW files for the light elements moved 20 shifts by a mean 0.01 eV (0.7%). Like atoms' core levels in the perfect cells differ by up to 0.04 eV, and mostly by under 0.01, so a shift of under 0.1 eV means little. Searching 61 defects again, with three times the random moves, found a lower state at 7 of their 183 stable charges (4%).", "lines": [{"line": "F 1s", "atom": "F1", "which": "the defect's own F", "neighbours_in_r²SCAN": "4 Zr at 2.15 to 2.74 Å and 7 O at 2.30 to 2.73 Å", "Bader_charge_in_r²SCAN_e": -0.8, "against": "the line of F_O(+1) in the same crystal", "shift_eV": {"r²SCAN": -1.97, "HSE06": -2.05, "PBEsol": -1.86}, "agreement_between_methods": "The three methods agree on the sign. They span 0.19 eV, or 10% of their mean size.", "parts_in_r²SCAN_eV": {"initial_state": -1.73, "screening": -0.24}, "alignment_and_images_included_in_r²SCAN_eV": -0.12, "reference_sites_in_r²SCAN": [{"neighbours": "3 Zr at 2.17 to 2.30 Å and 6 O at 2.50 to 2.80 Å", "Bader_charge_e": -0.8}]}, {"line": "Nb 3d", "atom": "Nb2", "which": "the defect's own Nb", "neighbours_in_r²SCAN": "7 O at 1.92 to 2.30 Å", "Bader_charge_in_r²SCAN_e": 2.82, "against": "the line of Nb_Zr(+1) in the same crystal", "shift_eV": {"r²SCAN": -0.29, "HSE06": -0.3, "PBEsol": -0.28}, "agreement_between_methods": "The three methods agree on the sign. They span 0.02 eV, or 7% of their mean size.", "parts_in_r²SCAN_eV": {"initial_state": -0.31, "screening": 0.02}, "alignment_and_images_included_in_r²SCAN_eV": -0.12, "reference_sites_in_r²SCAN": [{"neighbours": "7 O at 1.92 to 2.26 Å", "Bader_charge_e": 2.83}]}, {"line": "O 1s", "atom": "O3", "which": "the O whose bonds the defect changes most, or one of several such, which is on or near a site of its own, 1.9 Å from the nearest part of the defect", "neighbours_in_r²SCAN": "1 Nb at 1.92 Å and 2 Zr at 2.16 to 2.24 Å", "Bader_charge_in_r²SCAN_e": -1.23, "against": "the line of O on the same kind of site in the perfect crystal", "shift_eV": {"r²SCAN": 0.52, "HSE06": 0.56, "PBEsol": 0.48}, "shift_from_the_mean_line_of_all_its_sites_eV": {"r²SCAN": 0.3, "HSE06": 0.31, "PBEsol": 0.26}, "agreement_between_methods": "The three methods agree on the sign. They span 0.08 eV, or 15% of their mean size.", "parts_in_r²SCAN_eV": {"initial_state": 0.68, "screening": -0.16}, "alignment_and_images_included_in_r²SCAN_eV": 0.04, "reference_sites_in_r²SCAN": [{"share": 0.5, "neighbours": "4 Zr at 2.15 to 2.27 Å", "Bader_charge_e": -1.36, "shift_from_the_mean_eV": 0.22}, {"is_this_atom's": true, "share": 0.5, "neighbours": "3 Zr at 2.05 to 2.16 Å", "Bader_charge_e": -1.3, "shift_from_the_mean_eV": -0.22}]}], "structure_in_r²SCAN": {"shape": "One F lies between the sites, with 4 Zr at 2.15 to 2.74 Å and 7 O at 2.30 to 2.73 Å. One Nb lies on a 7-fold site of Zr, with 7 O at 1.92 to 2.30 Å. Those two atoms are 4.29 Å apart.", "largest_force_eV_per_Å": 0.03, "triplet_above_the_closed_shell_at_this_structure_and_k_point_eV": 3.83, "nearest_and_most_shifted_atoms": {"columns": "atom, x, y and z (Å from the defect's middle), Bader charge (e), and initial-state shift (eV; F 1s, Nb 3d, O 1s and Zr 3d) from its own site in the perfect crystal, or for one of the defect's own atoms from its reference", "rows": ["F1 -1.530 -1.248 0.835 -0.80 -1.73", "Nb2 1.531 1.248 -0.835 +2.82 -0.31", "O3 2.666 -0.142 -1.505 -1.23 +0.68", "O4 3.111 2.367 -0.505 -1.24 +0.41", "O5 0.069 0.267 0.075 -1.27 +0.26", "O6 0.856 2.681 -2.132 -1.31 +0.34", "O7 2.243 0.611 1.042 -1.26 +0.17", "Zr8 -0.791 -1.343 -1.184 +2.68 +0.05", "O9 0.373 0.222 -2.439 -1.33 +0.15", "Zr10 -1.262 -3.441 1.368 +2.67 +0.11", "O11 -2.675 -2.395 2.469 -1.27 -0.35", "O12 0.399 2.820 0.412 -1.34 -0.03", "O13 -1.862 -3.064 -0.675 -1.28 -0.16", "O14 0.501 -2.440 0.391 -1.34 -0.28", "O15 -3.022 0.720 1.177 -1.28 -0.12", "O16 -0.531 0.230 2.799 -1.35 -0.08", "Zr17 -4.055 -0.936 1.861 +2.67 +0.21"]}, "references": {"F_O(+1)": "One F lies on a 3-fold site of O, with 3 Zr at 2.17 to 2.30 Å and 6 O at 2.50 to 2.80 Å. The site of O that holds F is of kind 2 of 2, which has 3 Zr at 2.05 to 2.16 Å in the perfect crystal.", "Nb_Zr(+1)": "One Nb lies on a 7-fold site of Zr, with 7 O at 1.92 to 2.26 Å."}, "primitive_cell_Å": ["5.1534 0.0000 -0.0098", "0.0000 5.2249 0.0000", "-0.8617 0.0000 5.2606"], "supercell_matrix": [[-1, -2, -1], [1, -2, 1], [-2, 1, 1]], "nearest_image_Å": 12.5}, "run_times": ["r²SCAN relaxation in VASP, with core levels and a triplet's single point, 3 runs (144 to 145 atoms): 848 to 2,186 s each on 16 vCPUs (AMD EPYC).", "r²SCAN relaxation of the perfect cell in VASP, with core levels and Bader charges (144 atoms): 405 s on 16 vCPUs (AMD EPYC).", "r²SCAN single point in VASP, and its Bader charges in critic2, 4 runs (144 to 145 atoms): 184 to 312 s each on 16 vCPUs (AMD EPYC).", "r²SCAN single points without a core hole and with each, in VASP, from a semilocal warm-up, 4 runs (144 to 145 atoms): 260 to 1,109 s each on 16 vCPUs (AMD EPYC).", "HSE06 single point without a core hole, in VASP, from a semilocal warm-up, 4 runs (144 to 145 atoms): 890 to 1,404 s each on 16 vCPUs (AMD EPYC, Intel Xeon).", "HSE06 single point with a core hole, in VASP, from a semilocal warm-up, 7 runs (144 to 145 atoms): 846 to 1,491 s each on 16 vCPUs (AMD EPYC, Intel Xeon).", "PBEsol single points without a core hole and with each, in VASP, from a semilocal warm-up, 4 runs (144 to 145 atoms): 247 to 612 s each on 16 vCPUs (AMD EPYC, Intel Xeon).", "PBEsol single point without a core hole, in VASP, from a semilocal warm-up (144 atoms): 140 s on 16 vCPUs (AMD EPYC)."]}